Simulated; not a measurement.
{"formula": "Ca5Si2As2", "space_group": "Cmce", "property": "relaxed structure and formation energy", "method": {"name": "r²SCAN+rVV10", "program": "dft", "known_error": "On compounds with a large volume per atom in our tests, it missed measured formation enthalpies by 0.06 eV per atom and volumes by 1.7% on average. Its competing phases and elements may have used any of our builds. Put on one zero, their energies agreed within 0.13 meV per atom in nine of ten, but about one magnetic run in fifty ended in another state."}, "notes": ["A learned potential took the relaxation's first steps, and DFT finished it. No distortion of lower symmetry was looked for, except any that an order of spins or orbitals brings, so the crystal may be unstable against one.", "The hull is built from a list of measured and predicted phases of these elements, in the same method. Most of those were relaxed by a learned potential and then loosely by DFT, which in a few left the potential's cell as it was.", "A label such as Ca1 counts that element's sites, in the structure's order.", "Our list of phases has no other structure of this formula, so none was compared.", "Its gap is called direct or indirect in the zone of the magnetic cell, which is twice as large as the crystal's primitive cell and folds its bands.", "r²SCAN+rVV10 can choose the wrong magnetic order, or give one to a crystal that really has none."], "caution": "Some of these results are doubtful; see the notes after them.", "values": {"formation_energy_eV_per_atom": -0.97, "energy_above_hull_meV_per_atom": 75, "cohesive_energy_eV_per_atom": 3.95, "band_gap_eV": 0.23, "gap_is_direct": false, "least_direct_gap_eV": 0.25, "density_g_per_cm3": 2.94, "volume_Å3_per_atom": 25.55, "magnetic_order": "antiferromagnetic", "kind_of_order_is_decided_in_this_method": true, "net_moment_μB_per_formula_unit": 0.0, "dimensions_of_bonding": 3, "is_polar": false, "nearest_neighbours_Å": {"Si–Si": 2.3, "Ca–As": 2.95}, "neighbours": {"Ca1": "2 As at 3.00 Å and 4 Si at 3.17 Å", "Ca2": "3 As (1 at 2.95, 1 at 3.00 and 1 at 3.05 Å) and 3 Si (2 at 3.14 and 1 at 3.33 Å)", "Si": "1 Si at 2.30 Å and 8 Ca (4 at 3.14, 2 at 3.17 and 2 at 3.33 Å)", "As": "7 Ca (2 at 2.95, 3 at 3.00 and 2 at 3.05 Å)"}, "shortest_distances_of_other_pairs_Å": {"Ca–Ca": 3.41}, "lowest_mixture_of_other_formulas": [{"formula": "Ca3As2", "space_group": "Pnma", "share_of_atoms": 0.556, "formation_energy_eV_per_atom": -1.382, "structure_is_from": "our own calculations"}, {"formula": "CaSi", "space_group": "Cmcm", "share_of_atoms": 0.444, "formation_energy_eV_per_atom": -0.623, "structure_is_from": "the Materials Project"}], "energy_above_that_mixture_meV_per_atom": 75}, "structure": {"cell": {"a": 15.293, "b": 7.746, "c": 7.763}, "sites": [["Ca", "4a", 0, 0, 0], ["Ca", "16g", 0.1465, 0.1731, 0.3313], ["Si", "8f", 0, 0.1045, 0.6053], ["As", "8d", 0.1962, 0, 0]], "relaxed_in": "r²SCAN+rVV10", "before_relaxation": {"source": "a calculated one from the Alexandria database", "space_group": "Cmce", "cell": {"a": 15.381, "b": 7.802, "c": 7.792}, "sites": [["Ca", "4a", 0, 0, 0], ["Ca", "16g", 0.1454, 0.1737, 0.3309], ["Si", "8f", 0, 0.1052, 0.6059], ["As", "8d", 0.1969, 0, 0]]}}, "notes_on_the_results": {"notes": ["Through its 2 As, Ca1 shares corners with 12 Ca (Ca–As–Ca 75 to 142°). Through its 3 As, Ca2 shares edges with 2 Ca, and corners with 14 Ca (Ca–As–Ca 75 to 151°). That count leaves out Si.", "The formation energy is relative to fcc Ca, diamond Si and grey As.", "In r²SCAN+rVV10, a gap as narrow as this crystal's is often half the real one, or less."]}, "run_times": {"relaxation_and_ground_state": ["The learned potential PET-MAD, first guess at the structure, which DFT may not use (18 atoms): 16 s on 4 vCPUs (AMD EPYC).", "r²SCAN+rVV10 single point (18 atoms, 3×3×3 k-mesh, spin-polarised): 30 s on 4 vCPUs (Intel Xeon).", "r²SCAN+rVV10 single point, 16 runs: from 10 s (18 atoms, 90 k-points, light settings) to 2.1 min (36 atoms, 72 k-points, spin-polarised, light settings) on 16 vCPUs, summing to 12 min.", "r²SCAN+rVV10 relaxation (18 atoms, 90 k-points, spin-polarised, 5 steps): 24 s on 16 vCPUs (AMD EPYC).", "r²SCAN+rVV10 single point with band energies, 2 runs (36 atoms, 100 k-points, spin-polarised): 1.9 min (bands at 27 k-points) and 3.1 min (bands at 56 k-points) on 16 vCPUs (Intel Xeon).", "Together these used 4.8 vCPU-hours."]}}